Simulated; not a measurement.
{"property": "formation energy and charge levels of a defect in a 2D semiconductor or insulator", "host": "monolayer InSe (GaSe type)", "formula": "InSe", "defect": "Cr on a site of Se", "symbol": "Cr_Se", "series": ["Atoms on a site of Se, in monolayer InSe, with what is put in changing", "Monolayers with Cr on the site of an anion, with the host changing"], "method": "Plane-wave PAW DFT in our DFT code, on a free-standing monolayer that repeats only in its plane, with no symmetry and no vibrations. r²SCAN+rVV10 made 102 rough relaxations in a cell of 36 sites at one k-point, from different sites, remade bonds, random moves and net spins, and from the lowest neutral shapes among 120 relaxations in a learned potential. The search had no starts from the learned potential PET-MAD. In 3,051 other cases its starts gave a neutral form over 0.1 eV (4% of a typical gap) below the other first starts' in 1.0%, and such a form of another defect in 2.4%. That test covered only neutral states. r²SCAN+rVV10 relaxed the lowest few at each charge in the main cell of 144 sites at Γ, and HSE06, which has no dispersion here, relaxed the lowest few of those, and each charge's shape at the next. r²SCAN+rVV10 also tried HSE06's lowest. rev-vdW-DF2 relaxed only r²SCAN+rVV10's lowest, or failing that HSE06's. Each of these three functionals has its own lattice, which is held. Forces were brought under 0.025 eV/Å. The charges from −2 to +2 were tried. The screened hybrid is a single point on HSE06's structure. It is r²SCAN with a share of exact exchange that follows the sheet's calculated screening, from 14% at short range to 100% at long range. Spin–orbit coupling is only in the values that name it, which are single points with any moment along the normal. Each listed charge's lowest state in the main cell was tested by our DFT code's search for lower electronic states. A charged cell is corrected to a lone defect by our own form of the dielectric-slab correction (after Komsa and others, Phys. Rev. X 4, 031044), with r²SCAN+rVV10's static polarisabilities and the far atoms' potentials.", "lab_check_and_known_error": "This kind missed its lab check for levels, sites and ionisation energies, and passed it for the type of doping. The levels were measured by tunnelling in Mo and W dichalcogenides on substrates, while these sheets are free, and are themselves uncertain by 0.1 to 0.35 eV. With spin–orbit shifts added, HSE06's one-electron levels missed 21 measured depths by 0.30 eV on average (14% of the gap, against a mark of 10%), mostly by being shallower, and ordered 87% of clearly different pairs rightly. Its charge transition levels missed 12 by 0.29 eV (15%), the screened hybrid's by 0.27 (14%), and both ordered only 55% rightly. HSE06 had the measured type of doping in 24 of 26 cases, and the site, shape or spin in 10 of 14, some of them measured on thicker crystals, and two hosts' ionisation energies missed by 3% on average. Before doubtful measurements were set aside those were 25 of 29, 10 of 15 and, for three hosts, 6%. No formation energy was checked against a measurement. In r²SCAN+rVV10, and mostly in Mo and W dichalcogenides, a cell about twice as large moved formation energies and levels by 0.02 eV on average (under 1% of the mean energy or gap), though a shallow carrier's can move by 0.2. In that functional VASP repeated 49 formation energies to 0.02 eV on average (0.7% of their mean size), and 99 levels to under 0.01 eV (0.3% of the gap). In 59 cases from across this kind, a search with three times the starts found an HSE06 state that was over 0.1 eV lower (4% of a typical gap) at 10 of 195 charges, by up to 0.85 eV, though at none in a Mo or W dichalcogenide.", "definitions": "A defect counts as named while its guests stay near their sites and no other atom leaves its own by most of a bond. Other defects of the same atoms, such as swaps, weren't searched in full. Charge transition levels are thermodynamic, between the lowest shapes and spins found at each charge, and include the weakly screened energy of charging a sheet in vacuum. Of the band gaps, only the screened hybrid's and G₀W₀'s have that energy too, so a level just beyond another method's edge (a negative depth) can be inside a free sheet's gap. The screened hybrid's depths can be a few tenths of an eV too large, as its gap is mostly wider than G₀W₀'s and lacks spin–orbit coupling. A substrate or a dielectric would narrow the gap, and make donors and acceptors shallower. A carrier spreads over the cell if its mean weight on the outer half of the atoms is over 60% of that on all. A charge that is only such a carrier isn't counted, and a method that doesn't hold a charge has no value for its levels. A defect that is positive at mid-gap acts as a donor, and one that is negative as an acceptor, while a neutral one may still be a deep trap. There two charges are given where a level lies within 0.1 eV, and a neutral defect's spread carrier counts as given up. The screening length is 2π times the in-plane polarisability. One-electron levels are Kohn–Sham eigenvalues above that method's valence band, aligned by the far atoms with no charge correction. They're among the ten bands on either side of the last filled one, less those that spread over the cell. Without spin or spin–orbit coupling each holds two electrons. HSE06's solid reservoirs have r²SCAN+rVV10's cells, which are scaled to its own minimum unless they hold layers, chains or molecules. In a limit that is rich in one of the host's elements, the monolayer sets the other's, and no further compound is considered. A method in which the monolayer is unstable against its elements has no such limits. Heights count from the bent sheet, and nearest atoms are in Å from the defect's middle, with z along the normal. Moments are Hirshfeld's. A small v is a vacancy.", "notes": ["The functionals differ over magnetic metals, and HSE06 suits them least, so formation energies from metallic Cr are less sure, though the levels don't rest on that. In HSE06, r²SCAN+rVV10 and rev-vdW-DF2 that metal has 3.2, 2.4 and 0.7 μB, and a cohesion of 2.8, 3.7 and 4.3 eV an atom.", "Cr_Se(-1) is counted, in r²SCAN+rVV10 and the runs that start from it, with a net spin of 3 μB.", "At the charge +2 the atoms ended in HSE06 as another defect than when neutral, or didn't settle, so the levels and the stable charges leave it out.", "At the charge -2, HSE06 didn't hold a further electron at the defect."], "host_values": {"lattice_constants_Å": {"HSE06": [4.039], "r²SCAN+rVV10": [4.007], "rev-vdW-DF2": [4.049]}, "bonds_in_HSE06_Å": {"In–Se": [2.65], "In–In": [2.8]}, "band_gap_eV": {"HSE06": 2.27, "screened hybrid": 3.18, "r²SCAN+rVV10": 2.07, "rev-vdW-DF2": 1.46, "r²SCAN+rVV10 with spin–orbit coupling": 2.05, "G₀W₀ from r²SCAN, on HSE06's structure": 3.02}, "valence_band_from_the_vacuum_eV": {"HSE06": -6.43, "screened hybrid": -6.95, "r²SCAN+rVV10": -6.27, "rev-vdW-DF2": -6.16, "r²SCAN+rVV10 with spin–orbit coupling": -6.24}, "static_screening_length_in_r²SCAN+rVV10_Å": 40.1, "carriers_trapped_by_the_perfect_sheet": {"about": "In the same cells and methods, the sheet with no defect was searched for a pair of holes or of electrons that traps itself, from joined atoms and broken bonds, and in HSE06 for a single carrier, from a few distortions. A positive depth means that they are lower trapped than in the band, and a negative one that the state is metastable. No barrier to trapping was calculated, and none of this was checked against a measurement.", "states": [{"carriers": "a hole", "structure_in_HSE06": "No bond is made or broken. The largest moment is 0.09 μB, on Se.", "transition": "(+1/0)", "above_the_valence_band_eV": {"HSE06": -0.24, "screened hybrid": 0.2}}, {"carriers": "two holes", "structure_in_HSE06": "One In lies 1.09 Å outwards from a site of In, with 3 Se at 2.52 Å. One In lies 1.09 Å outwards from a site of In, with 3 Se at 2.52 Å. Those two sites are 2.80 Å apart, one above the other.", "transition": "(+2/0)", "above_the_valence_band_eV": {"HSE06": -0.41, "screened hybrid": -0.05, "r²SCAN+rVV10": -0.74}}]}, "formation_energy_eV_per_formula_unit": {"HSE06": -1.29, "r²SCAN+rVV10": -1.2, "rev-vdW-DF2": -0.89}}, "formation_energy_when_neutral_eV": {"from bcc Cr and solid Se (P3_121)": {"HSE06": 3.67, "r²SCAN+rVV10": 4.05, "rev-vdW-DF2": 4.21}, "on the two limits": "They are lower bounds, since a guest's own compounds with the host's elements may form first, which can raise them by several eV.", "In-rich, with Cr from bcc Cr": {"HSE06": 2.38, "r²SCAN+rVV10": 2.85, "rev-vdW-DF2": 3.32}, "Se-rich, with Cr from bcc Cr": {"HSE06": 3.67, "r²SCAN+rVV10": 4.05, "rev-vdW-DF2": 4.21}}, "charge_with_the_Fermi_level_at_mid_gap": {"HSE06": "0", "screened hybrid": "0", "r²SCAN+rVV10": "0", "rev-vdW-DF2": "0"}, "charges_stable_within_the_gap": {"HSE06": [1, 0], "screened hybrid": [1, 0, -1]}, "charge_transition_levels": [{"transition": "(+1/0)", "from_the_vacuum_eV": {"HSE06": -5.44, "screened hybrid": -5.57, "r²SCAN+rVV10": -5.56, "rev-vdW-DF2": -5.67, "r²SCAN+rVV10 with spin–orbit coupling": -5.56}, "above_the_valence_band_eV": {"HSE06": 0.99, "screened hybrid": 1.38, "r²SCAN+rVV10": 0.71, "rev-vdW-DF2": 0.49, "r²SCAN+rVV10 with spin–orbit coupling": 0.68}, "below_the_conduction_band_eV": {"HSE06": 1.28, "screened hybrid": 1.8, "r²SCAN+rVV10": 1.36, "rev-vdW-DF2": 0.98, "r²SCAN+rVV10 with spin–orbit coupling": 1.37}}, {"transition": "(0/-1)", "caution": "Some of these results are doubtful; see the notes after them.", "from_the_vacuum_eV": {"HSE06": -4.11, "screened hybrid": -4.14, "r²SCAN+rVV10": -4.1, "rev-vdW-DF2": -4.36, "r²SCAN+rVV10 with spin–orbit coupling": -4.09}, "above_the_valence_band_eV": {"HSE06": 2.33, "screened hybrid": 2.8, "r²SCAN+rVV10": 2.17, "rev-vdW-DF2": 1.8, "r²SCAN+rVV10 with spin–orbit coupling": 2.15}, "below_the_conduction_band_eV": {"HSE06": -0.06, "screened hybrid": 0.38, "r²SCAN+rVV10": -0.1, "rev-vdW-DF2": -0.34, "r²SCAN+rVV10 with spin–orbit coupling": -0.1}, "notes_on_the_results": {"caution": ["At the charge -1, r²SCAN+rVV10 has another shape or spin than HSE06, and rev-vdW-DF2 starts from that."]}}], "agreement_of_the_methods": "HSE06, r²SCAN+rVV10 and rev-vdW-DF2 agree on the sign of the formation energy from the elements, and span 0.54 eV, or 13% of the largest. HSE06, screened hybrid, r²SCAN+rVV10 and rev-vdW-DF2 agree on its charge at mid-gap. From the vacuum, the 4 functionals' (+1/0) levels span 0.23 eV, or 10% of HSE06's gap. From the vacuum, the 4 functionals' (0/-1) levels span 0.26 eV, or 11% of HSE06's gap.", "states": [{"charge": 1, "method": "HSE06", "net_spin_μB": 5, "structure": "One Cr lies 0.44 Å beyond the sheet's outer plane of atoms, in a hollow, with 2 Se at 2.68 Å and 2 In at 2.85 Å. A site of Se is empty, and around it In–In is 3.48 (×2) and 4.16 Å, against 4.04 Å in the perfect sheet. The sheet bends by 0.2 Å across the cell.", "largest_moments_μB": ["Cr 4.51", "In 0.12", "In 0.11", "Se 0.07", "Se 0.07"], "Bader_charges_e": ["Cr +0.61"], "one_electron_levels_in_the_gap_eV": {"HSE06": ["0.14: up, filled, 49% on Se, 39% on In, 12% on Cr", "2.12: up, empty, 55% on In, 31% on Se, 14% on Cr", "2.19: up, empty, 49% on In, 39% on Se, 12% on Cr", "0.21: down, filled, 48% on In, 45% on Se, 7% on Cr", "1.66: down, empty, 59% on In, 31% on Se, 10% on Cr", "2.20: down, empty, 55% on In, 36% on Se, 9% on Cr"], "r²SCAN+rVV10 with spin–orbit coupling": ["0.12: filled", "0.17: filled", "1.19: empty", "1.75: empty", "1.87: empty", "1.95: empty"]}, "charge_correction_eV": 0.71, "nearest_atoms": ["Cr 0.00 0.74 2.92", "In 0.00 -2.56 1.36", "Se 1.94 2.54 2.49", "Se -1.94 2.54 2.49", "In -2.08 0.21 1.05", "In 2.08 0.21 1.05", "In 0.00 3.90 1.26", "Se 1.93 -4.04 2.54", "Se -1.93 -4.04 2.54", "Se 4.02 -0.74 2.54", "Se -4.02 -0.74 2.54"]}, {"charge": 0, "method": "HSE06", "net_spin_μB": 4, "structure": "One Cr lies 0.17 Å beyond the sheet's outer plane of atoms, in a hollow, with 2 Se at 2.67 Å and 3 In at 2.74 (×2) and 3.21 Å. A site of Se is empty, and around it In–In is 3.20 (×2) and 4.35 Å, against 4.04 Å in the perfect sheet. Of the host's atoms, these have drawn together: In–In from 4.04 to 3.20 Å (×2). The sheet bends by 0.1 Å across the cell.", "largest_moments_μB": ["Cr 4.27", "Se 0.06", "Se 0.06"], "Bader_charges_e": ["Cr +0.65"], "one_electron_levels_in_the_gap_eV": {"HSE06": ["0.27: up, filled, 52% on Se, 40% on In, 8% on Cr", "2.25: up, empty, 54% on In, 31% on Se, 15% on Cr", "0.29: down, filled, 52% on Se, 44% on In", "1.01: down, filled, 57% on In, 32% on Se, 11% on Cr"], "r²SCAN+rVV10 with spin–orbit coupling": ["0.07: filled", "0.22: filled", "0.28 (×2): filled", "0.87: filled", "1.94: empty"]}, "nearest_atoms": ["Cr 0.00 0.72 2.70", "In 0.00 -2.25 1.49", "Se 1.94 2.54 2.53", "Se -1.94 2.54 2.53", "In -2.17 0.08 1.16", "In 2.17 0.08 1.16", "In 0.00 3.87 1.28", "Se 1.93 -3.97 2.58", "Se -1.93 -3.97 2.58"]}, {"charge": -1, "method": "HSE06", "net_spin_μB": 5, "structure": "One Cr lies 0.30 Å outwards and 1.38 Å sideways from a site of Se, with 2 Se at 2.72 Å and 3 In at 2.80 (×2) and 3.09 Å. Of the host's atoms, these have drawn together: In–In from 4.04 to 3.02 Å (×2). The sheet bends by 0.2 Å across the cell.", "largest_moments_μB": ["Cr 4.46", "In 0.08", "In 0.08", "Se 0.07", "Se 0.07", "In 0.06"], "Bader_charges_e": ["Cr +0.62"], "one_electron_levels_in_the_gap_eV": {"HSE06": ["0.04: up, filled, 51% on Se, 26% on In, 23% on Cr", "0.09 (×2): up, filled, 52% on Se, 32% on In, 18% on Cr", "0.12: up, filled, 40% on Se, 36% on Cr, 23% on In", "0.40: up, filled, 48% on Se, 37% on In, 16% on Cr", "1.77: up, filled, 53% on In, 31% on Se, 16% on Cr", "0.10 (×2): down, filled, 64% on Se, 36% on In", "0.42: down, filled, 51% on Se, 45% on In, 5% on Cr", "1.19: down, filled, 58% on In, 34% on Se, 8% on Cr"], "r²SCAN+rVV10 with spin–orbit coupling": ["0.11 (×2): filled", "0.13: filled", "0.17: filled", "0.25: filled", "0.30: filled", "0.48 (×2): filled", "0.51: filled", "1.08: filled", "1.53: filled"]}, "charge_correction_eV": 0.65, "nearest_atoms": ["Cr 0.60 -0.34 2.85", "In -1.82 1.05 1.51", "In 1.07 1.86 1.20", "In -1.08 -1.86 1.20", "Se 1.24 -2.97 2.52", "Se 3.19 0.41 2.51", "In 3.33 -1.92 1.26", "Se -2.48 3.67 2.64", "Se -4.42 0.32 2.64"], "next_states_found": [{"higher_by_eV": {"HSE06": 0.08}, "net_spin_μB": 3, "structure": "One Cr lies 0.32 Å outwards and 1.28 Å sideways from a site of Se, with 3 In at 2.71 (×2) and 2.96 Å and 2 Se at 2.83 Å. Around a taken site of Se, In–In has closed from 4.04 to 3.29 Å (×2). The sheet bends by 0.2 Å across the cell. Its moments are opposed (a broken-symmetry state), so this isn't a true gap between multiplets."}]}], "run_times": ["r²SCAN+rVV10 single point in our DFT code (36 atoms): 12 s on 4 vCPUs (AMD EPYC).", "r²SCAN+rVV10 rough relaxations of the search, up to eight in turn, in our DFT code, 26 runs (36 atoms): 68 to 2,254 s each on 4 vCPUs (AMD EPYC 9755).", "relaxations with a learned potential, and not DFT (36 atoms): 3 s on one shared H100.", "r²SCAN+rVV10 single point in our DFT code, 6 runs (144 atoms): 79 to 360 s each on 16 vCPUs (AMD EPYC, AMD EPYC 9755).", "r²SCAN+rVV10 relaxation in our DFT code, 12 runs (144 atoms): 412 to 1,260 s each on 16 vCPUs (AMD EPYC 9755, Intel Xeon 6975P-C).", "HSE06 single point in our DFT code (144 atoms): 15 s on one H200.", "HSE06 relaxation in our DFT code, 17 runs (144 atoms): 25 to 49 s each on one H100.", "r²SCAN+rVV10 relaxation in our DFT code, in which at least one calculation stopped for want of memory, 2 runs (144 atoms): 633 to 647 s each on 16 vCPUs (AMD EPYC 9755).", "r²SCAN+rVV10 relaxation in our DFT code, 2 runs (144 atoms): 22 s each on one H100.", "HSE06 search for a lower electronic state in our DFT code, 6 runs (144 atoms): 62 to 89 s each on one H100.", "r²SCAN+rVV10 search for a lower electronic state in our DFT code, 5 runs (144 atoms): 857 to 1,379 s each on 16 vCPUs (AMD EPYC 9755, Intel Xeon 6975P-C).", "screened hybrid single point in our DFT code (144 atoms): 53 s on one H200.", "screened hybrid single point with a search for a lower electronic state in our DFT code, 4 runs (144 atoms): 191 to 253 s each on one H100.", "rev-vdW-DF2 single point in our DFT code (144 atoms): 48 s on 16 vCPUs (AMD EPYC).", "rev-vdW-DF2 relaxation with a search for a lower electronic state in our DFT code, 4 runs (144 atoms): 718 to 1,295 s each on 16 vCPUs (AMD EPYC 9755).", "r²SCAN+rVV10 spin–orbit single point in our DFT code (144 atoms): 18 s on one H200.", "r²SCAN+rVV10 spin–orbit single point with a search for a lower electronic state in our DFT code, 4 runs (144 atoms): 58 to 89 s each on one H100."]}